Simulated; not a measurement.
{"formula": "NiZnSb", "space_group": "F-43m", "property": "dilute substitutional solute", "of": {"solute": "Sc"}, "method": {"name": "r²SCAN supercell, relaxed in a fixed cell and corrected for its strain", "program": "dft", "known_error": "In pure non-magnetic metals, plain r²SCAN missed 22 measured heats of solution by 0.13 eV on average and up to 0.5, 32 changes of volume by 0.6 Å³ and up to 3.8, with transition metals' the worst, and 18 bindings with a vacancy by 0.07 eV and up to 0.2, and all three heats at saturation were 0.3 to 0.7 eV too high; no compound was checked."}, "notes": ["One atom of Sc took the place of one of Zn or Sb or Ni in a supercell of 48 atoms that repeats every 10.2 Å, and the atoms were relaxed in the fixed cell. Each of three unlike sites was calculated.", "The values leave out spin–orbit coupling."], "values": {"replaces": "Zn", "heat_of_solution_from_its_element_eV": -1.89, "chemical_potential_of_the_replaced_atom_for_that_heat_from_its_element_eV": -0.22, "heat_of_solution_at_saturation_eV": 0.56, "change_of_volume_Å3_per_solute_atom": 7.1}, "structure": {"cell": {"a": 5.882}, "sites": [["Ni", "4a", 0, 0, 0], ["Zn", "4c", 0.25, 0.25, 0.25], ["Sb", "4d", 0.75, 0.75, 0.75]], "relaxed_in": "r²SCAN", "starting_structure": "a calculated one from the Materials Project"}, "ground_state": {"method": "r²SCAN", "program": "dft", "energy_above_hull_meV_per_atom": 0, "magnetic_order": "none"}, "notes_on_the_results": {"notes": ["Its heat of solution on Zn is −1.89 eV, counted from hcp Sc (space group P6_3/mmc, ferromagnetic in r²SCAN, unlike the real metal; the moments lower that metal by about 40 meV per Sc atom), so dissolving it gives off heat. That is for the growth of the host that favours the solute most, with a chemical potential, counted from the element at 0 K, of −0.22 eV for Zn, in equilibrium with solid NiSb from the Materials Project. The heat would be −0.16 eV on Sb and 0.61 eV on Ni, in the growth that favours each. So those differences needn't be site preferences. The Sc prefers the site of Zn to that of Sb by 1.73 eV where the host is grown poorest in Zn, the site of Zn to that of Sb by 1.67 eV where it is poorest in Sb, and the site of Zn to that of Sb by 1.74 eV where it is poorest in Ni. At saturation the heat on Zn is 0.56 eV, with chemical potentials, counted from the elements at 0 K, of −2.39 eV for Sc and −0.16 eV for Zn, in equilibrium with solid ScNiSb from the Materials Project. The higher the heat at saturation, the less dissolves.", "With the Sc on Zn, relaxing moves the nearest atoms: 4 Ni by 0.05 Å outwards; 6 Sb by 0.03 Å outwards. The Sc stays on the site, and as nearest neighbours has 4 Ni at 2.60 Å and 6 Sb at 2.97 Å. By the cell's stress and the host's bulk modulus, each atom of Sc would swell the crystal by 7.1 Å³, or 42% of a mean atom's volume. For the fixed cell's strain, 0.01 eV has been taken off its energy there. The Sc has next to no moment.", "On Sb the Sc would change the volume by +0.5 Å³, and has 4 Ni at 2.57 Å and 6 Zn at 2.91 Å. On Ni it would change the volume by +23.5 Å³, and has 4 Sb at 2.74 Å and 4 Zn at 2.85 Å.", "No site between the atoms was calculated. Each cell was relaxed again after the Sc had been pushed 0.3 Å off its place, so that no symmetry could hold it. That gained no more than 0.02 eV. A lower form may still have been missed. Zero-point motion and the entropy of vibrations are left out."]}, "run_times": {"this_property": ["Choice of a supercell: 2 s on 16 vCPUs (Intel Xeon).", "r²SCAN single point, 3 runs (3 atoms, 3,456 k-points): 9 to 10 s each on 4 vCPUs (AMD EPYC), summing to 28 s.", "r²SCAN single point, 6 runs (48 atoms): from 28 s (3×3×3 k-mesh, spin-polarised) to 45 s (6×6×6 k-mesh) on 16 vCPUs (AMD EPYC), summing to 3.5 min.", "r²SCAN relaxation in a fixed cell, 9 runs (48 atoms, 3×3×3 k-mesh): from 16 s (4 steps) to 1.7 min (5 steps) on 16 vCPUs (AMD EPYC), summing to 6.6 min.", "Together these used 2.7 vCPU-hours.", "Its runs, timed or not, include those on the perfect crystal, but not any shared ones behind its elements' energies and its competing phases."]}}